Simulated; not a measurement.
{"formula": "MoZn3", "space_group": "Cmmm", "property": "orbital make-up of the electronic states", "method": {"name": "r²SCAN, with Löwdin's projections of the states", "program": "our DFT code", "known_error": "In our tests on 61 crystals, our DFT code and VASP agreed within 0.05 eV on a centre and 1 point on a share nine times in ten, but another choice of orbitals often changes a share by 10 to 60% of itself, and typically moves a centre by 0.1 eV, or by 0.3 for an early metal's d and 0.7 for a metal's p."}, "notes": ["Our DFT code projects the states on free atoms' orbitals, made orthogonal by Löwdin's method, and our own script averages over energy, so counts and shares are approximate.", "A shell's centre is the mean energy of the middle 80% of its filled states, over all its element's atoms, and its marks are the means around their 10% and 90% points. Its count includes its share of the bonds, so a formally empty shell has one too.", "In our tests against measurement (in arXiv:1505.05245 and arXiv:2007.11150), r²SCAN put the d states of Zn and Cd 1.6 to 3.2 eV too high.", "Energies are from the Fermi level, and states are counted down to −17 eV. A shell may have gaps between its marks, so its centre is a mean and needn't be a level. Weight in a distant band can pull a mark far out, and the centre too.", "Densities of states are of both spins, and are converged to about 5%, except beside narrow peaks and in dips. Those at the Fermi level are averaged over about 0.1 eV, so beside a steep edge they take in its tail."], "caution": "Some of these results are doubtful; see the notes after them.", "structure": {"cell": {"a": 5.34, "b": 8.04, "c": 2.688}, "sites": [["Mo", "2a", 0, 0, 0], ["Zn", "2b", 0.5, 0, 0], ["Zn", "4f", 0.25, 0.25, 0.5]], "relaxed_in": "r²SCAN", "starting_structure": "a calculated one from the Alexandria database"}, "values": {"filled_shells": {"Mo 4d": {"electrons_per_atom": 6.0, "centre_eV": -1.98, "lower_mark_eV": -5.3, "upper_mark_eV": -0.6}, "Zn 3d": {"electrons_per_atom": 10.0, "centre_eV": -7.44, "lower_mark_eV": -8.0, "upper_mark_eV": -6.9}}, "states_at_the_fermi_level_per_eV_per_atom": 0.16, "mean_states_per_eV_per_atom_in_ranges_from_the_fermi_level": {"−1.5 to 0 eV": 0.6, "−0.3 to 0 eV": 0.34, "0 to 0.3 eV": 0.17, "0 to 1.5 eV": 0.37}, "shares_at_the_fermi_level_percent": {"Mo 4d": 52, "Zn 3d": 2, "the rest": 46}, "states_at_the_fermi_level_per_eV_per_atom_of_its_element": {"Mo 4d": 0.34, "Zn 3d": 0.005}}, "ground_state": {"method": "r²SCAN", "program": "our DFT code", "energy_above_hull_meV_per_atom": 110, "magnetic_order": "none"}, "notes_on_the_results": {"notes": ["Within 1.5 eV of the Fermi level the density of states, per eV and atom and averaged over about 0.1 eV, is highest (0.87) at −1.30 eV. It stays above half of that from −2.03 to −0.23 eV, which reaches beyond those 1.5 eV. Within 1.5 eV of the Fermi level it is lowest (0.15) at +0.10 eV.", "The rest of the states lies in shells that aren't named, such as most elements' outer s, or in no orbital, as between the atoms. At the Fermi level it is so large that the named shells are a poor description. Most metals' empty p shells aren't projected on, so their neighbours' counts and shares take in part of that weight.", "The remaining notes are on the crystal's structure and ground state.", "The crystal lies 110 meV per atom above another structure of this formula, one from OQMD in space group Pm-3m."]}, "run_times": {"this_property": ["Our DFT code, r²SCAN single point with density of states (4 atoms, 832 k-points, 5,400-point k-mesh for the density of states): 65 s on 4 vCPUs (Intel Xeon)."]}}